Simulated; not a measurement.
{"formula": "MoO3", "space_group": "Pna2_1", "property": "point defect", "of": {"defect": "interstitial Cu"}, "method": {"name": "r²SCAN supercell at one k-point, searched from several starting structures in PBEsol, corrected for its size, and set against HSE06's band edges", "program": "VASP 6.6.1, with our DFT code for the band edges and the permittivity, and pydefect 0.10.1 for the correction", "known_error": "Twenty-nine levels of Ti to Cu, nearly all in tetrahedral semiconductors, were 0.2 eV from measured ones on average, but both in gaps of over 3.5 eV were 0.8 too high; formation energies were 0.5 eV off for Schottky and Frenkel pairs, nearly all in halides, and a like calculation of neutral oxygen vacancies was 0.8 eV off."}, "notes": ["Charges from +3 to −1 were calculated, in a supercell of 64 atoms whose images lie 10.6 Å apart. There, at one mean-value k-point, away from Γ, VASP relaxed 14 defect structures with PBEsol, and then, with r²SCAN, the best at each charge that the defect held. A relaxation stops, often at its first step in the second functional, once it is predicted to gain under 4 meV more in the first or 8 meV in the second, and that gain is counted. One that runs out of steps may have up to 50 meV left. The size correction (after Kumagai and Oba) uses a static permittivity of 10 to 125 by axis.", "Where Cu has a partly filled d or f shell, its levels are less sure, since r²SCAN misplaces such a shell.", "The remaining notes are on the crystal's structure and ground state.", "The gap in r²SCAN is typically 20 to 30% too narrow, by our tests."], "caution": "Some of these results are doubtful; see the notes after them.", "structure": {"cell": {"a": 5.587, "b": 5.423, "c": 7.163}, "sites": [["Mo", "4a", 0.0834, 0.006, 0], ["O", "4a", 0.0083, 0.9309, 0.2479], ["O", "4a", 0.1987, 0.2867, 0.4594], ["O", "4a", 0.2488, 0.271, 0.0362]], "relaxed_in": "r²SCAN", "starting_structure": "a calculated one from the Materials Project"}, "values": {"host_band_gap_eV": 3.08, "stable_charges": [3, 2, 1, 0], "further_charges_may_be_stable": true, "transition_levels": [{"charges": "+3/+2", "above_valence_band_eV": 1.67, "below_conduction_band_eV": 1.41}, {"charges": "+2/+1", "above_valence_band_eV": 1.9, "below_conduction_band_eV": 1.18}, {"charges": "+1/0", "above_valence_band_eV": null, "below_conduction_band_eV": null}], "formation_energy_with_fermi_level_at_valence_band_top_eV": {"+3": -5.25, "+2": -3.58, "+1": -1.68, "0": null}, "formation_energy_with_fermi_level_in_mid_gap_eV": null, "growth_for_these_energies": {"favours_the_defect": "most", "chemical_potentials_from_elements_at_0_K_eV": {"Cu": -0.39}, "in_equilibrium_with": ["solid Mo₉O₂₆ from the Materials Project", "solid CuMoO₄ from the Materials Project"]}, "unpaired_electrons": {"+3": 0, "+2": 1, "+1": 0}, "capture_of_a_carrier": {"charge_before": 2, "captures": "hole", "zero_phonon_line_eV": 1.67, "relaxation_energy_eV": 1.32, "mean_phonon_energy_meV": 62, "huang_rhys_factor": 21.5, "classical_barrier_to_nonradiative_capture_eV": 0.02, "emission_peak_if_radiative_eV": null, "emission_width_at_300_K_eV": null}}, "ground_state": {"method": "r²SCAN", "program": "our DFT code", "energy_above_hull_meV_per_atom": 0, "magnetic_order": "none"}, "notes_on_the_results": {"notes": ["Aligned by the mean electrostatic potential, HSE06's valence-band top lies 0.65 eV below r²SCAN's, and its conduction-band bottom 0.24 eV above r²SCAN's, whose gap is 2.19 eV with the supercell's settings. Unless it is said below, a deep level stays put while those edges move, so its depth changes by that edge's shift.", "The level (+1/0) isn't settled: at a charge of 0, its electron might trap itself in so polar a crystal, and no distortion that would trap it was calculated. It isn't known whether the defect can turn negative.", "At a charge of +1, it has 3 O at 1.94 to 2.07 Å. At a charge of +2, with one unpaired electron and 56% of the atoms' spin on one Cu, it has 4 O at 1.87 to 2.02 Å. At a charge of +3, it has 4 O at 1.79 to 1.83 Å.", "From its element at 0 K, whatever else that would form, it costs 0.39 eV less.", "At a charge of +2 the defect can capture a hole from the valence-band top, which frees 1.67 eV. The atoms then move, by 2.7 amu^½ Å in mass-weighted distance, and give 1.32 eV to phonons, so the emission peaks at 0.34 eV. Of that relaxation, 0.60 eV is the correction for the cell's size, mostly for the ions' polarisation beyond it. The motion and its forces are only those within the cell. By the forces that set off that motion, the phonons' mean energy is 62 meV, and so the Huang–Rhys factor is 22. That makes the band 0.67 eV wide at half its height in the cold, and 0.74 eV at 300 K. The two states' parabolas cross 0.02 eV up, which is the classical barrier to capture without light. Any error in HSE06's gap passes into these energies. Stiff modes rule the phonons' mean energy, so the Huang–Rhys factor is a lower bound. This isn't the light of a transition within Cu's own d or f shells, which wasn't calculated. By these energies so much of what the capture frees goes to phonons that it would hardly give light, so its peak and width are only for information. The hole is taken from its band's edge, though by this method it first traps itself in this crystal, by 0.33 eV, which would lower the zero-phonon line by as much. In our tests in GaN, this method's emission peaks were 0.15 to 0.9 eV too low.", "These further numbers aren't settled. With a calculated band mass of 0.61 free-electron masses, a hydrogen-like model would bind the electron at a charge of 0 by roughly 0.016 eV.", "These numbers aren't settled, and are only for information. With the Fermi level at the valence-band top, the formation energy came out at 1.38 eV or less at a charge of 0. A bound isn't a run's energy, but that of the next charge with a weakly bound carrier added. In mid-gap the formation energy came out at −0.63 eV.", "O₂ is taken as no richer than at 1000 K and 1 bar, and all else is at 0 K. With the Fermi level less than 1.79 eV above the valence-band top its energy is below zero, so it would form until it had pushed the Fermi level back.", "The charge +2 is stable by only 0.11 eV, which is within this method's error, so it may not be stable at all. No charge more positive than +3 was calculated, though it may reach one, so a level may be missing, and the formation energy too high. Each charge's spin was chosen at a k-point that splits degenerate levels, and in PBEsol unless another came close there, so a higher one may be the true one. Only its likeliest places were calculated, so a lower one may have been missed. Only the nearest neighbours are listed, so longer bonds may be left out. In such a compound of Mo, HSE06's gap may be too wide as well as too narrow, and the levels' depths err with it. The edges' error also passes into the formation energies of charged states, and of those with a shallow or localised carrier.", "The remaining notes are on the crystal's structure and ground state.", "The crystal's relaxation began in space group Pc with 16 atoms in the primitive cell, and ended within 0.03 Å of the higher symmetry of space group Pna2_1."]}, "run_times": {"this_property": ["Our DFT code, r²SCAN single point (16 atoms, 48 k-points): 7 s on 4 vCPUs (AMD EPYC).", "Our DFT code, HSE06 single point with band energies (16 atoms, 54 k-points, bands at 3 k-points): 83 s on 16 vCPUs (AMD EPYC).", "Our DFT code, r²SCAN single point with band energies (16 atoms, 96 k-points, bands at 4 k-points): 16 s on 4 vCPUs (AMD EPYC).", "Our DFT code, r²SCAN DFPT Γ-point phonons, permittivity and Born charges with their ground state (16 atoms, 72 k-points, further k-points of its own for the field's response): 53 s on 16 vCPUs (AMD EPYC).", "Our DFT code, r²SCAN DFPT Γ-point phonons with their ground state (16 atoms, 280 k-points): 2.0 min on 16 vCPUs (AMD EPYC).", "pydefect, finite-size charge corrections, 18 runs: 2 to 3 s each on 4 vCPUs (AMD EPYC), summing to 50 s.", "Its runs, timed or not, include those on the perfect crystal, and any on an element, but not those behind its hull of competing phases."]}}